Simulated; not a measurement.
{"film": "densified amorphous SiO₂", "gas": "HCl", "method": "Plane-wave PAW DFT in VASP 6.6.1, at Γ, in fixed periodic cells with one neutral molecule or atom of the gas. The learned potential PET-MAD-S 1.6, with D3, proposed the sites and paths, and chose the optimiser's steps. Any structure here was then relaxed on r²SCAN+rVV10's own forces, with a cutoff of 400 eV and VASP's standard PAW datasets for most non-metals. Those settings also gave the vibrations, and leave multiple bonds such as N₂'s about 1% too long. Energies are single points at those structures, with more accurate datasets and a cutoff of 600 eV, in r²SCAN+rVV10, rev-vdW-DF2, PBE0-D3(BJ) and r²SCAN. The last lacks long-range dispersion, and any of them may prefer another site or path than the first's. Spin is assumed to be absent. Energies have no zero-point or thermal term, unless they say so.", "cells": "The film is modelled by 5 periodic cells, with no surface, which were chosen from 12 for a low energy and a wide gap. Each was built from chosen groups, with no dangling bond, by Wooten, Winer and Weaire's bond switching on our own rough springs, at a chosen 2.7 g/cm³, so its chemistry is assumed, and a deposited film has more defects. The learned potential PET-MAD-S 1.6 then relaxed each, with or without a brief anneal, and kept whichever of 40 or more local disturbances lowered it, and r²SCAN+rVV10 relaxed it to zero stress. This case tried 5 of them, with their atoms relaxed again in VASP.", "check_against_measurements": "This case has no verdict of its own. r²SCAN+rVV10's medians, with zero-point energy, were compared with measurements by marks that were set beforehand. For He, Ne, H₂, O₂, Ar and N₂ in plain, melt-quenched amorphous SiO₂ they're 0.07 eV from silica glass's heats of solution on average, and five bind too strongly. That passes the mark of 0.1 eV, but is 64% of their mean size, so it shows little more than that they're small. SiO₂ of ordinary density that was built by bond switching does the same.", "known_errors": "These are in r²SCAN+rVV10, with percentages of the values' mean size. A case's cells scatter by 0.12 eV (33%) on average, as a standard deviation, so a median of five is itself rough. In cells of 22 films, nearly all of light elements, eight k-points, relaxing at the final settings, or single points in a second code (our DFT code) each moved the value by at most 0.006 eV (under 2%) on average, as did eight copies of the cell with one molecule, in the learned potential. A harder search from another seed found a site more than 0.05 eV lower in 1 of 30 cells, by 0.38 eV (57% of that one).", "film_alone": {"atoms_in_a_cell": {"Si": 40, "O": 80}, "density_g_per_cm3": 2.55, "median_gap_at_Γ_eV": {"r²SCAN+rVV10": 6.13, "rev-vdW-DF2": 5.42, "PBE0-D3(BJ)": 8.2, "r²SCAN": 6.24}}, "definitions": "A cell's energy of solution is that of moving one molecule or atom from the vacuum to the lowest site found in that cell, and is negative where it binds. The gas has to stay whole, with no new covalent bond, though it may bind to a metal's ion, and H₂O, NH₃, HF and H₂ to any cation. The potential relaxed it from dozens of starts in each cell, and r²SCAN+rVV10 from the lowest few of those. A real film also has rare sites that cells so small lack, which could hold the first of a gas more tightly. The gas's vibrations are harmonic, with the film held. One whose force constant is negative or under 0.05 eV/Å² is listed as soft, and is raised to that wherever it's used. The film's strain energy is that of its atoms as they stand, with the gas taken away, minus the relaxed film's. Two of the film's atoms count as bonded up to 0.33 Å beyond their covalent radii's sum, but not a metal to a metal, Si or Ge, nor two cations that only share an edge. A bond is listed as broken or made only if their distance also changes by more than 0.5 Å.", "cells_with_a_value": 5, "doubts": ["Some of these results are doubtful; see the notes after them."], "free_gas_in_r²SCAN+rVV10": {"bonds_Å": [1.277], "wavenumbers_per_cm": [2950]}, "median_energy_of_solution_eV": {"r²SCAN+rVV10": -0.08, "rev-vdW-DF2": 0.08, "PBE0-D3(BJ)": -0.03, "r²SCAN": 0.24}, "methods_with_dispersion_agree": {"on_the_sign": false, "spread_eV": 0.16, "as_a_percent_of_r²SCAN+rVV10's": 200}, "r²SCAN+rVV10's_median_with_the_gas's_zero-point_energy_eV": -0.02, "by_cell": {"cell 1": {"energy_above_the_free_gas_eV": {"r²SCAN+rVV10": 0.24, "rev-vdW-DF2": 0.37, "PBE0-D3(BJ)": 0.27, "r²SCAN": 0.57}, "r²SCAN+rVV10": {"zero-point_energy_above_the_free_gas's_eV": 0.07, "gas's_wavenumbers_per_cm": [100, 110, 230, 380, 500, 2700], "gas's_bonds_Å": [1.296], "nearest_contacts_Å": "H···O 1.89, H···O 2.66, H···O 2.71, H···Si 2.83, Cl···O 2.88, H···Si 2.99", "gas's_Bader_charge": 0.01, "from_its_centre_to_the_untouched_film's_nearest_atom_Å": 2.38, "film's_largest_move_Å": "O 0.41", "film's_strain_energy_eV": 0.3, "film's_bonds_changed": "none", "gas's_atoms_from_its_centre_Å": "Cl -0.01 0.02 -0.03; H 0.38 -0.69 0.98", "film's_atoms_within_4_Å_of_that_centre": "O -2.30 -1.12 1.12; O 2.23 1.19 -1.41; O -1.55 -2.21 -1.32; O -0.26 1.25 -2.76; O 1.80 2.28 0.95; Si -2.68 -1.54 -0.41; O 1.02 -1.99 2.19; Si 1.04 2.03 -2.16; O 2.61 -1.88 0.15; O 0.39 3.03 -1.05; O -1.61 0.96 2.64; O -3.21 -0.22 -1.18; Si 0.69 3.35 0.52; Si 2.94 1.87 -0.12; Si -2.84 0.11 2.03; O -0.48 3.13 1.61; O 1.96 -1.99 -2.43; Si -0.63 2.21 2.96; Si 2.23 -2.78 1.42; O 0.82 1.70 3.50; Si 3.17 -2.02 -1.36"}}, "cell 2": {"energy_above_the_free_gas_eV": {"r²SCAN+rVV10": -0.44, "rev-vdW-DF2": -0.34, "PBE0-D3(BJ)": -0.39, "r²SCAN": -0.14}, "r²SCAN+rVV10": {"zero-point_energy_above_the_free_gas's_eV": 0.05, "gas's_wavenumbers_per_cm": [70, 90, 130, 340, 390, 2800], "gas's_bonds_Å": [1.289], "nearest_contacts_Å": "H···O 2.03, H···O 2.78, H···O 2.80, H···Si 2.91, Cl···O 2.99, H···O 3.09", "gas's_Bader_charge": 0.0, "from_its_centre_to_the_untouched_film's_nearest_atom_Å": 2.9, "film's_largest_move_Å": "O 0.13", "film's_strain_energy_eV": 0.04, "film's_bonds_changed": "none", "gas's_atoms_from_its_centre_Å": "Cl 0.01 -0.02 -0.03; H -0.50 0.74 0.88", "film's_atoms_within_4_Å_of_that_centre": "O -0.20 -2.67 -1.40; O 0.42 -0.70 3.11; O -1.49 2.28 1.75; O 0.49 3.23 0.17; O -3.33 -0.20 0.05; O 2.51 0.75 2.06; O -0.45 -0.64 -3.25; O 2.46 -0.49 -2.35; Si 2.04 -0.53 2.91; O -1.21 1.85 -2.86; O 1.44 1.93 -2.70; O 2.71 -2.41 -0.46; O 0.90 -3.46 0.95; Si -0.45 -2.24 -2.94; O 2.96 2.29 0.01; Si -0.14 -3.80 -0.23; Si 3.41 -1.18 -1.22; O 2.63 -1.83 2.12; O -2.89 0.00 -2.57; Si 3.59 1.12 0.90; O 3.88 -0.12 -0.10; Si -1.65 0.43 -3.49; Si -0.66 3.62 1.24; Si 2.44 -3.00 1.02"}}, "cell 3": {"energy_above_the_free_gas_eV": {"r²SCAN+rVV10": 0.0, "rev-vdW-DF2": 0.14, "PBE0-D3(BJ)": 0.05, "r²SCAN": 0.31}, "r²SCAN+rVV10": {"zero-point_energy_above_the_free_gas's_eV": 0.06, "gas's_wavenumbers_per_cm": [100, 130, 200, 320, 460, 2760], "gas's_bonds_Å": [1.291], "nearest_contacts_Å": "H···O 1.84, H···O 2.45, H···Si 2.67, Cl···O 2.85, Cl···O 2.93, H···O 2.94", "gas's_Bader_charge": 0.0, "from_its_centre_to_the_untouched_film's_nearest_atom_Å": 2.78, "film's_largest_move_Å": "O 0.14", "film's_strain_energy_eV": 0.12, "film's_bonds_changed": "none", "gas's_atoms_from_its_centre_Å": "Cl -0.02 0.02 -0.01; H 0.87 -0.80 0.42", "film's_atoms_within_4_Å_of_that_centre": "O -1.17 2.62 -0.26; O 1.01 -2.05 1.76; O -0.81 1.23 -2.56; O 3.09 0.06 -0.17; O 1.82 0.96 -2.35; O -1.49 -0.96 2.57; Si -0.60 -2.25 2.12; O -1.29 -2.87 0.80; O -1.29 -2.40 -1.82; Si 0.51 0.56 -3.20; O 2.29 1.08 2.19; O 0.12 2.66 2.10; O 0.42 -1.05 -3.23; Si -1.48 2.52 -1.85; Si -2.12 -2.96 -0.57; Si 3.23 0.54 -1.73; Si -0.63 3.54 0.95; Si 3.53 0.85 1.18; Si -0.22 -2.52 -3.01; Si 1.44 2.26 2.93"}}, "cell 4": {"energy_above_the_free_gas_eV": {"r²SCAN+rVV10": -0.28, "rev-vdW-DF2": -0.17, "PBE0-D3(BJ)": -0.24, "r²SCAN": 0.02}, "r²SCAN+rVV10": {"zero-point_energy_above_the_free_gas's_eV": 0.06, "gas's_wavenumbers_per_cm": [90, 120, 140, 280, 450, 2790], "gas's_bonds_Å": [1.29], "nearest_contacts_Å": "H···O 2.04, H···O 2.74, H···O 2.87, H···Si 2.90, H···O 2.97, Cl···O 3.07", "gas's_Bader_charge": 0.01, "from_its_centre_to_the_untouched_film's_nearest_atom_Å": 3.01, "film's_largest_move_Å": "O 0.11", "film's_strain_energy_eV": 0.05, "film's_bonds_changed": "none", "gas's_atoms_from_its_centre_Å": "Cl -0.02 0.01 -0.02; H 0.77 -0.51 0.85", "film's_atoms_within_4_Å_of_that_centre": "O 1.04 2.87 0.44; O -1.85 -1.23 -2.16; O 2.99 0.87 0.02; O -1.51 -1.21 2.44; O 1.21 -1.19 2.72; O -3.17 -0.30 0.57; O 2.60 -1.49 -1.28; O -0.15 0.45 -3.23; O 0.51 -2.20 -2.51; Si -0.54 -1.14 -3.14; Si 2.41 2.39 -0.28; Si -2.70 -1.61 1.40; O -2.06 -2.75 0.44; Si -0.27 -1.23 3.46; Si 3.63 -0.27 -0.98; O 0.44 -3.75 0.57; O 2.24 2.49 -1.90"}}, "cell 5": {"energy_above_the_free_gas_eV": {"r²SCAN+rVV10": -0.08, "rev-vdW-DF2": 0.08, "PBE0-D3(BJ)": -0.03, "r²SCAN": 0.24}, "r²SCAN+rVV10": {"zero-point_energy_above_the_free_gas's_eV": 0.06, "gas's_wavenumbers_per_cm": [120, 150, 170, 370, 620, 2550], "gas's_bonds_Å": [1.305], "nearest_contacts_Å": "H···O 1.70, H···Si 2.69, H···Si 2.73, H···O 2.79, Cl···O 2.88, Cl···O 2.95", "gas's_Bader_charge": -0.01, "from_its_centre_to_the_untouched_film's_nearest_atom_Å": 2.73, "film's_largest_move_Å": "O 0.20", "film's_strain_energy_eV": 0.16, "film's_bonds_changed": "none", "gas's_atoms_from_its_centre_Å": "Cl 0.01 0.02 -0.03; H -0.29 -0.55 1.11", "film's_atoms_within_4_Å_of_that_centre": "O 1.46 1.95 -1.59; O -0.60 -0.65 2.78; O -0.01 -2.54 -1.52; O 3.04 0.39 0.13; O -1.92 2.45 0.22; Si 2.51 1.84 -0.37; O -3.11 0.41 -0.80; O -2.83 0.41 1.77; O -1.78 -0.92 -2.74; O 1.94 2.63 0.91; Si -3.09 1.37 0.48; O -2.51 -2.21 -0.73; Si -2.96 -0.94 -1.64; O 1.22 1.24 3.06; O -0.95 2.23 -2.57; Si 1.01 -3.34 -0.57; O 1.07 -3.22 1.08; Si 0.82 -0.25 3.54; Si -0.73 -2.16 -2.91; Si 0.61 2.18 -2.93; Si -2.23 -0.41 3.03; O 2.46 -2.80 -1.05"}}}, "notes_on_the_results": {"doubts": ["The gas broke up or bonded to the film in 45 of the learned potential's 1244 relaxations to a site. Those runs are left out. Many starts force it into tight places, so that share isn't a likelihood. Such a reaction could hold it more tightly, or carry it through in another form."]}, "run_times": ["r²SCAN+rVV10 relaxation and vibrations of the free gas, in VASP (2 atoms): 303 s on 16 vCPUs (Intel Xeon).", "single points in r²SCAN+rVV10, then rev-vdW-DF2, then r²SCAN, then PBE0-D3(BJ), in VASP, 16 runs (2 to 122 atoms): 176 to 2,539 s each on 16 vCPUs (AMD EPYC, Intel Xeon).", "r²SCAN+rVV10 relaxation of the film alone, in VASP, 11 runs (120 atoms): 204 to 1,107 s each on 16 vCPUs (AMD EPYC, Intel Xeon).", "the search for sites and paths with the learned potential PET-MAD-S 1.6, 5 runs (122 atoms): 3,531 to 6,235 s each on 16 vCPUs (AMD EPYC, Intel Xeon).", "r²SCAN+rVV10 relaxation of the gas at a site, in VASP, 13 runs (122 atoms): 140 to 259 s each on 16 vCPUs (AMD EPYC, Intel Xeon).", "r²SCAN+rVV10 search for the saddle at a top, in VASP, 27 runs (122 atoms): 304 to 1,044 s each on 16 vCPUs (AMD EPYC, Intel Xeon).", "r²SCAN+rVV10 relaxations from both sides of the highest top, in VASP, 7 runs (122 atoms): 1,501 to 3,923 s each on 16 vCPUs (AMD EPYC, Intel Xeon).", "single points in r²SCAN+rVV10, in VASP, 10 runs (120 atoms): 221 to 394 s each on 16 vCPUs (AMD EPYC, Intel Xeon).", "r²SCAN+rVV10 vibrations of the gas in the held film, in VASP, 10 runs (122 atoms): 749 to 1,269 s each on 16 vCPUs (AMD EPYC, Intel Xeon)."]}